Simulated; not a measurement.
{"fragment": "AlClI", "formula": "AlClI", "face": "RhAl(110)", "about": "Part of a network of reactions for the thermal atomic layer deposition of RhAl on itself. The slab was cut from the crystal at rev-vdW-DF2's lattice (a = 2.990 Å), and is 6.4 Å thick, with its lowest 50% of atoms held and Al and Rh outermost. In rev-vdW-DF2 it had the lowest surface energy of 8 endings of 5 low-index faces that aren't polar, each in its smallest cell, at chemical potentials midway between those of the film's equilibria with its two neighbouring solids. In rev-vdW-DF2's tests of this slab with Cl, CO and an adatom, a finer k-mesh than the energies' moved an energy of adsorption by up to 0.04 eV (2.3%), a wider cell (where the site was the same) by 0.009 eV (0.5%), and more held layers by 0.06 eV (3.7%), where the percentages are of those energies' mean size.", "method": "Plane-wave PAW DFT. rev-vdW-DF2 made the structures and vibrations, from starts that learned potentials proposed, and r²SCAN+rVV10, optB88-vdW and RPBE are single points on those structures. optB88-vdW is close kin to rev-vdW-DF2, so their agreement shows little, and RPBE has no dispersion, so it binds large fragments too weakly. A star marks what is adsorbed. Each fragment is alone in its cell on a clean face, where a film that grows is crowded and rough. Energies are electronic, with no zero-point energy unless they say so. The slab is Al32Rh32, with its lowest 32 atoms held, in a cell of 1.01 nm² by 25 Å, with a dipole correction. Its k-mesh is 2×2 shifted for structures and 3×3 for energies, which are extrapolated from a Gaussian smearing of 0.2 eV. Each energy had a search for lower electronic states. rev-vdW-DF2's also tested for a magnet, and the other methods have spin only where it found one. Free molecules and solids were relaxed in rev-vdW-DF2 too, in cells and meshes of their own, and each method has one cutoff for them and the slab. Atoms count as bonded within 1.22 times the sum of their covalent radii plus 0.1 Å, and hollows of different stacking aren't told apart. Wavenumbers are with the slab held still, so by the reduced mass the stretch of a bond to one of its atoms is too low, by up to about half where that atom is much the lighter.", "search": "The learned potential PET-MAD relaxed 112 starts, which were made by docking it at random sites. It then tried 64 changes to the lowest. Another learned potential relaxed 144 more starts. DFT relaxed 6 of the proposed structures.", "known_errors": ["Against 9 binding energies of H, O and small molecules on Ru, Rh and Ir, derived from measurements, the mean absolute error was 0.33 eV (29% of the mean size) in rev-vdW-DF2, 0.49 (43%) in r²SCAN+rVV10, 0.33 (29%) in optB88-vdW and 0.29 (25%) in RPBE. In rev-vdW-DF2, all of them were too strong. RPBE's error is mostly that of NH₃ and two alkanes, which it binds too weakly or not at all. In rev-vdW-DF2, 7 differences between them of over 0.2 eV (0.61 on average) were 25% off, and 100% had the right sign. So rev-vdW-DF2 missed our pass mark (0.2 eV and 25%, with differences under 50% off and 85% right in sign). Trends between faces are barely tested. No measured case had a halogen, a precursor or a large ligand, or was on Mo or a compound.", "In all 26 whole reactions that were checked against tabulated enthalpies (of metal halides, carbonyls and RuO₄), all four methods put the way from the gaseous precursor to the film too far uphill, by a mean 1.6 to 1.9 eV a molecule (47% to 57% of the mean size). Their spread doesn't show this error, and how it's shared among the steps is unknown.", "A random 75 early fragments were searched again, about three times as hard and from another seed. In rev-vdW-DF2 that found a state over 0.1 eV lower (3% of a mean formation energy) in 6 of them, by at most 0.8 eV. The larger ones among them had had about 50 to 65 starts on PET-MAD, where later ones have 112."], "first_starts_that_became_something_else_on_PET-MAD": {"AlCl* + I*": 74, "AlI* + Cl*": 6, "Al* + Cl* + I*": 1}, "formation_energy_eV": {"reaction": "Al(solid) + HCl(g) + HI(g) → AlClI* + H2(g)", "rev-vdW-DF2": -4.0, "r²SCAN+rVV10": -4.27, "optB88-vdW": -4.17, "RPBE": -3.26, "range": "1.01 eV, 26% of their mean size (0.27 eV without RPBE)", "signs": "agree"}, "in_rev-vdW-DF2": {"bonded": "Al to 1 Rh; I to 1 Rh", "bonds_to_the_slab_Å": {"Al1–Rh(s)": [2.34], "I3–Rh(s)": [2.81]}, "own_bonds_Å": {"Al1–Cl2": 2.11, "Al1–I3": 2.68}, "bader_charge_e": 0.58, "bader_charges_e": {"Al1": 1.89, "Cl2": -0.81, "I3": -0.5}, "work_function_eV": {"clean": 5.05, "with_it": 5.26}, "d_band_centre_of_the_bonded_atoms_when_clean_eV": -1.61, "largest_move_of_a_slab_atom_Å": 0.1, "wavenumbers_cm-1": "19 27 29 76 93 138 160 273 535", "poses_and_their_eV_above_it_on_the_structures_mesh": [["Al to 1 Rh; I to 1 Rh", 0.0], ["Al to 1 Rh; Cl to 1 Rh", 0.35]], "structure_Å": "Al1 0.00 0.00 2.18; Cl2 -0.59 -0.83 4.03; I3 1.51 2.14 2.72; Rh(s) -0.21 -0.29 -0.13; Rh(s) 1.52 2.16 -0.09"}, "doubts": ["Some of these results are doubtful; see the notes after them."], "notes_on_the_results": {"doubts": ["It has a pose 0.38 eV lower in rev-vdW-DF2 that counts as broken, though its Al–I distance is only 3.52 Å, so its energy depends on where a bond is taken to end.", "In DFT 3 of its 6 starts didn't stay whole, and the lowest of those became AlCl* + I*, so this minimum may be a high and short-lived one, whose energy is no guide to how strongly the face binds it."]}, "run_times": ["a search for a fragment's poses with the learned potential PET-MAD (67 atoms): 244 s on 16 vCPUs (AMD EPYC).", "relaxations with a learned potential, and not DFT (67 atoms): 14 s on one shared H100.", "rev-vdW-DF2 relaxation of a slab, 7 runs (64 to 67 atoms): 21 to 189 s each on 16 vCPUs (AMD EPYC, Intel Xeon).", "rev-vdW-DF2 single point on a slab, with a search for lower electronic states, 3 runs (64 to 67 atoms): 12 to 153 s each on 16 vCPUs (AMD EPYC).", "r²SCAN+rVV10 single point on a slab, with a search for lower electronic states, 2 runs (64 to 67 atoms): 72 to 75 s each on 16 vCPUs (AMD EPYC).", "optB88-vdW single point on a slab, with a search for lower electronic states, 2 runs (64 to 67 atoms): 21 to 89 s each on 16 vCPUs (AMD EPYC, Intel Xeon).", "RPBE single point on a slab, with a search for lower electronic states, 2 runs (64 to 67 atoms): 18 to 74 s each on 16 vCPUs (AMD EPYC, Intel Xeon).", "rev-vdW-DF2 force constants of an adsorbate by finite differences in the DFT code (67 atoms): 206 s on 16 vCPUs (AMD EPYC)."]}